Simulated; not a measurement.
{"formula": "Sc2CoNi2", "space_group": "Immm", "property": "plasma frequency and Fermi velocity", "method": {"name": "r²SCAN", "program": "The DFT code and BoltzTraP2 26.3.1", "known_error": "In our tests on 28 metals, its plasma frequencies missed the measured ones by 13% in the median and were mostly too high, most of all in the magnets Fe and FeSn, at 1.7 and 2.6 times the measured."}, "notes": ["BoltzTraP2 interpolated the bands from 810 irreducible k-points. The sums over the Fermi surface are at 300 K, without spin–orbit coupling. The plasma frequency is Drude's, unscreened. All electrons are taken to have one mean free path λ, which isn't calculated. Correlations that make electrons heavier are left out.", "These are the figures of the magnetic order that is given, and can change much with that order.", "The remaining notes are on the crystal's structure and ground state.", "r²SCAN puts the magnetic metals Cr, Fe and Co too low in energy beside many of their compounds, so one that has been made can seem unstable, most of all where that element is among its competing phases.", "r²SCAN can give a metal moments that are too large, or that the real one lacks, and can choose the wrong order."], "structure": {"cell": {"a": 4.002, "b": 4.891, "c": 7.793}, "sites": [["Sc", "4i", 0, 0, 0.3028], ["Co", "2b", 0, 0.5, 0.5], ["Ni", "4g", 0, 0.2562, 0]], "relaxed_in": "r²SCAN", "starting_structure": "a calculated one from the Alexandria database"}, "values": {"plasma_frequency_eV": 2.37, "rms_fermi_velocity_1e5_m_per_s": 2.38, "resistivity_times_mean_free_path_1e-16_ohm_m2": 23.4, "lowest_plasma_frequency_eV": 1.59, "highest_plasma_frequency_eV": 3.3, "resistivity_times_mean_free_path_along_best_axis_1e-16_ohm_m2": 13.8, "resistivity_times_mean_free_path_along_worst_axis_1e-16_ohm_m2": 40.8}, "ground_state": {"method": "r²SCAN", "program": "dft", "energy_above_hull_meV_per_atom": 85, "magnetic_order": "antiferromagnetic"}, "repeats": [{"of": "a sum over the Fermi surface", "report": ["It gave no result. It was stopped before it finished."], "run_times": {"this_calculation": ["BoltzTraP2, band interpolation and Boltzmann transport, 3 runs (20 atoms, 40 bands): from 4 s (130 irreducible k-points) to 6 s (330 irreducible k-points) on 4 vCPUs, summing to 16 s."]}}], "notes_on_the_results": {"notes": ["The plasma frequency is 3.30 eV along a, 1.87 along b and 1.59 along c, with a root mean square of 2.37. On their own k-mesh, these sums have 0.58 states per eV and atom at the Fermi level.", "The resistivity times λ is 13.8 × 10⁻¹⁶ Ω m² along a, 32.2 along b and 40.8 along c, with a harmonic mean of 23.4."]}, "run_times": {"this_property": ["r²SCAN single point with band energies, 14 runs (20 atoms, 320 k-points, spin-polarised): from 66 s to 2.7 min (both of those: bands at 160 k-points) on 16 vCPUs, summing to 27 min.", "BoltzTraP2, band interpolation and Boltzmann transport, 4 runs (20 atoms, 40 bands): from 7 s (60 irreducible k-points) to 12 s (810 irreducible k-points) on 4 vCPUs (AMD EPYC), summing to 37 s.", "Together these used 7.2 vCPU-hours."]}}